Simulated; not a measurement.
{"formula": "Ba5(PO4)3Br", "space_group": "P6_3/m", "property": "orbital make-up of the electronic states", "method": {"name": "r²SCAN, with Löwdin's projections of the states", "program": "our DFT code", "known_error": "In our tests on 61 crystals, our DFT code and VASP agreed within 0.05 eV on a centre and 1 point on a share nine times in ten, but another choice of orbitals often changes a share by 10 to 60% of itself, and typically moves a centre by 0.1 eV, or by 0.3 for an early metal's d and 0.7 for a metal's p."}, "notes": ["Our DFT code projects the states on free atoms' orbitals, made orthogonal by Löwdin's method, and our own script averages over energy, so counts and shares are approximate.", "A shell's centre is the mean energy of the middle 80% of its filled states, over all its element's atoms, and its marks are the means around their 10% and 90% points. Its count includes its share of the bonds, so a formally empty shell has one too.", "What a shell has below the lowest energy that is counted, as in the 2s bands of N, O and F, is left out, so its count can be short.", "Energies are from the valence-band top, and states are counted down to −12 eV, or −17 for Ba 5p. A shell may have gaps between its marks, so its centre is a mean and needn't be a level. Weight in a distant band can pull a mark far out, and the centre too.", "The shares of the highest filled and the lowest empty state are means over any states that are degenerate with them. Those within 0.3 eV can differ, since a flatter band nearby can outweigh that state.", "The rest of the states lies in shells that aren't named, such as most elements' outer s, or in no orbital, as between the atoms. At the lowest empty state it is so large that the named shells are a poor description. Most metals' empty p shells aren't projected on, so their neighbours' counts and shares take in part of that weight.", "The empty d shell of Ba is projected on for the shares, and not for the counts.", "The d shell of Ba is wide enough to take in part of the neighbours' states, so its weight in the filled states can be too high.", "These states are calculated without spin–orbit coupling, which would split Ba 5p and Br 4p.", "The remaining notes are on the crystal's structure and ground state.", "The gap in r²SCAN is typically 20 to 30% too narrow, by our tests."], "values": {"filled_shells": {"Ba 5p": {"electrons_per_atom": 5.9, "centre_eV": -10.28, "lower_mark_eV": -10.5, "upper_mark_eV": -9.0}, "P 3p": {"electrons_per_atom": 1.1, "centre_eV": -4.4, "lower_mark_eV": -4.8, "upper_mark_eV": -3.0}, "O 2p": {"electrons_per_atom": 5.2, "centre_eV": -2.14, "lower_mark_eV": -5.2, "upper_mark_eV": -0.2}, "Br 4p": {"electrons_per_atom": 5.8, "centre_eV": -1.3, "lower_mark_eV": -2.2, "upper_mark_eV": -0.4}}, "shares_within_0.3_eV_of_the_valence_band_top_percent": {"O 2p": 91, "Br 4p": 5, "Ba 5d": 2, "the rest": 2}, "shares_within_0.3_eV_of_the_conduction_band_bottom_percent": {"Ba 5d": 72, "O 2p": 4, "P 3p": 2, "the rest": 23}, "shares_of_the_highest_filled_state_percent": {"O 2p": 88, "Br 4p": 9, "Ba 5d": 1, "the rest": 2}, "shares_of_the_lowest_empty_state_percent": {"Ba 5d": 23, "O 2p": 2, "P 3p": 1, "the rest": 75}}, "structure": {"cell": {"a": 10.384, "c": 7.681}, "sites": [["Ba", "4f", "1/3", "2/3", 0.0017], ["Ba", "6h", 0.0147, 0.2678, 0.25], ["P", "6h", 0.4096, 0.3703, 0.25], ["O", "6h", 0.131, 0.653, 0.25], ["O", "6h", 0.5397, 0.1221, 0.25], ["O", "12i", 0.0892, 0.3598, 0.5862], ["Br", "2b", 0, 0, 0]], "relaxed_in": "r²SCAN", "starting_structure": "a measured one from the Crystallography Open Database"}, "ground_state": {"method": "r²SCAN", "program": "our DFT code", "energy_above_hull_meV_per_atom": 0, "magnetic_order": "none"}, "notes_on_the_results": {"notes": ["The highest energy at which Ba 5p holds most of the states is −9.82 eV, and the next band begins 2.90 eV above that."]}, "run_times": {"this_property": ["Our DFT code, r²SCAN single point with density of states, 2 runs (42 atoms, 36 k-points, 392-point k-mesh for the density of states): 78 s to 1.7 min each on 16 vCPUs (AMD EPYC).", "Of these, the runs added for the analysis of the shells (methods run: r²SCAN) used 21 vCPU-minutes.", "Of these, the runs added for the analysis of the band edges (methods run: r²SCAN) used 27 vCPU-minutes.", "A calculation may also rest on runs that weren't added for it."]}}